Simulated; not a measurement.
{"formula": "CuIn5S8", "space_group": "F-43m", "property": "refractive index and optical absorption", "method": {"name": "r²SCAN by independent particles, moved to HSE06's gap, without excitons, local fields, phonons or spin–orbit coupling", "program": "dft", "known_error": "In our tests on 54 crystals with direct gaps over 1.2 eV, it missed the refractive index measured below the gap by 3% on average, while Abbe numbers were about a quarter too high, and absorption near the edge was often only half the measured."}, "notes": ["The onsets share the error of HSE06's gap. In our tests on 80 compounds of Cu or Ag, HSE06 missed the measured gap by 0.35 eV on average, and was usually too narrow.", "The remaining notes are on the crystal's structure and ground state.", "r²SCAN puts Cu's and Ag's filled d levels too high, so such a compound's gap is typically 0.6 to 1.1 eV too narrow, and can close."], "caution": "Some of these results are doubtful; see the notes after them.", "structure": {"cell": {"a": 10.729}, "sites": [["Cu", "4a", 0, 0, 0], ["In", "4c", 0.25, 0.25, 0.25], ["In", "16e", 0.6313, 0.6313, 0.6313], ["S", "16e", 0.3839, 0.3839, 0.3839], ["S", "16e", 0.8732, 0.8732, 0.8732]], "relaxed_in": "r²SCAN", "starting_structure": "a calculated one from the Materials Project"}, "values": {"refractive_index_at_long_wavelengths": 2.62, "electronic_permittivity": 6.86, "refractive_index_at_589_nm": 2.88, "abbe_number": null, "onset_of_direct_absorption_at_1_per_μm_eV": 2.07, "onset_above_band_gap_eV": 0.99, "onset_of_direct_absorption_at_10_per_μm_eV": 2.93, "direct_absorption_at_589_nm_per_μm": 1.3, "efficiency_of_an_ideal_solar_cell_0.5_μm_thick_by_direct_absorption_percent": 20.8}, "ground_state": {"method": "r²SCAN", "program": "dft", "energy_above_hull_meV_per_atom": 0, "magnetic_order": "none"}, "notes_on_the_results": {"notes": ["Every transition is moved up by 0.69 eV, which makes the least direct gap 1.17 eV, as in HSE06. The band gap in HSE06 is 1.09 eV, and without phonons nothing is absorbed between the two.", "The transition across r²SCAN's least direct gap, at Γ, is weak: its Kane energy 2|p|²/m is 0.82 eV, as a mean over polarisations. That is summed over the 3 transitions within about 0.03 eV of the lowest. The first transition at that point whose mean Kane energy is 1 eV or more lies 1.53 eV higher.", "Direct absorption that is under 1 per μm, but can still matter in a thick piece, begins at the least direct gap of 1.17 eV.", "Up to 8 eV, the mean ε₂, smoothed, has peaks of 9.5 at 5.6 eV and 10 at 6.7 eV.", "Light of 589 nm lies above the direct gap, so the index there is the real part of a complex one, which we haven't tested and which can change fast with the wavelength. The index rises by 0.1400 from 656 to 486 nm, for an Abbe number of 13.5, which doesn't count, since the crystal absorbs at or near those wavelengths.", "Sunlight (AM1.5G) offers 44.5 mA/cm² above the band gap of 1.09 eV, of which a film 500 nm thick on a mirror, with no reflection at its front, absorbs 28.9 by direct transitions. With only the radiative loss of a perfect absorber with that gap, a film's efficiency would be 20.8%. That is as uncertain as the absorption near the edge.", "The shift exceeds the gap that it corrects, so the strength of the absorption near the edge is uncertain.", "The remaining notes are on the crystal's structure and ground state.", "Learned potentials relaxed some other structures of this formula and put them higher, and DFT didn't calculate them, so one may still be lower."]}, "run_times": {"this_property": ["HSE06 single point with band energies (14 atoms, 4×4×4 k-mesh, bands at 1 k-point): 53 s on 16 vCPUs (AMD EPYC).", "r²SCAN single point with independent-particle optics, 2 runs (14 atoms, 5×5×5 k-mesh): 20 s (1 k-point for the optics, 18 empty bands) and 3.0 min (59 empty bands) on 4 vCPUs (AMD EPYC).", "Together these used 28 vCPU-minutes."]}}